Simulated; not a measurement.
{"formula": "AcFeTeO6", "space_group": "P-31c", "property": "relaxed structure and formation energy", "method": {"name": "r²SCAN+U (U = 2.5 eV on Fe)", "program": "dft", "known_error": "On oxides and halides with a U in our tests, it missed measured formation enthalpies by 0.03 eV per atom and volumes by 1% on average."}, "notes": ["A learned potential took the relaxation's first steps, and DFT finished it. No distortion of lower symmetry was looked for, except any that an order of spins or orbitals brings, so the crystal may be unstable against one.", "The values with spin–orbit coupling rest on a further run, with no atom moved and the spins started along c. All the others leave it out.", "The hull is built from a list of measured and predicted phases of these elements, in the same method. Most of those were relaxed by a learned potential and then loosely by DFT, which in a few left the potential's cell as it was.", "The energies of the metals with a U, and of O₂, F₂ and Cl₂, each have a shift that is fitted to measured formation enthalpies.", "The formation energy is relative to Fe's fitted energy, fcc Ac, trigonal Te and O₂'s fitted energy.", "Actinium has no stable isotope, so this crystal is radioactive.", "Its gap is called direct or indirect in the zone of the magnetic cell, which is twice as large as the crystal's primitive cell and folds its bands.", "In our tests on oxides, the gap in r²SCAN with a U missed measured ones by 0.5 eV on average, and was about as often too wide as too narrow.", "r²SCAN+U can choose the wrong magnetic order, or give one to a crystal that really has none."], "values": {"formation_energy_eV_per_atom": -2.218, "energy_above_hull_meV_per_atom": 0, "band_gap_eV": 2.7, "gap_is_direct": false, "least_direct_gap_eV": 2.78, "density_g_per_cm3": 6.56, "volume_Å3_per_atom": 14.24, "magnetic_order": "antiferromagnetic", "kind_of_order_is_decided_in_this_method": true, "net_moment_μB_per_formula_unit": 0.0, "formation_energy_with_spin_orbit_eV_per_atom": -2.208, "band_gap_with_spin_orbit_eV": 2.69, "dimensions_of_bonding": 3, "is_polar": false, "nearest_neighbours_Å": {"Te–O": 1.93, "Fe–O": 2.03, "Ac–O": 2.54}, "neighbours": {"Fe": "6 O at 2.03 Å [FeO₆ octahedron, angles 78 to 97°]", "Ac": "6 O at 2.54 Å [AcO₆ octahedron, angles 85 to 95°]", "Te": "6 O at 1.93 Å [TeO₆ octahedron, angles 82 to 97°]", "O": "1 Te at 1.93 Å, 1 Fe at 2.03 Å (Te–O–Fe 100°) and 1 Ac at 2.54 Å"}, "lowest_mixture_of_other_formulas": [{"formula": "Ac2TeO6", "space_group": "P2_12_12_1", "share_of_atoms": 0.5, "formation_energy_eV_per_atom": -2.834, "structure_is_by_analogy": true}, {"formula": "Fe2TeO6", "space_group": "P4_2/mnm", "share_of_atoms": 0.5, "formation_energy_eV_per_atom": -1.507, "structure_is_from": "the Materials Project"}], "energy_above_that_mixture_meV_per_atom": -47}, "structure": {"cell": {"a": 5.25, "c": 10.739}, "sites": [["Fe", "2c", "1/3", "2/3", 0.25], ["Ac", "2b", 0, 0, 0], ["Te", "2d", "2/3", "1/3", 0.25], ["O", "12i", 0.0143, 0.3852, 0.6477]], "relaxed_in": "r²SCAN+U (U = 2.5 eV on Fe)", "before_relaxation": {"source": "a guess, made by putting other elements into another crystal's structure, and relaxing or resizing it with learned potentials", "space_group": "P-31c", "cell": {"a": 5.145, "c": 10.822}, "sites": [["Fe", "2c", "1/3", "2/3", 0.25], ["Ac", "2b", 0, 0, 0], ["Te", "2d", "2/3", "1/3", 0.25], ["O", "12i", 0.0044, 0.381, 0.6492]]}}, "notes_on_the_results": {"notes": ["Through its 6 O, Fe shares edges with 3 Te, and corners with 6 Ac. Through its 6 O, Ac shares corners with 6 Fe and 6 Te. Through its 6 O, Te shares edges with 3 Fe, and corners with 6 Ac.", "Another structure of this formula, one from our own calculations in space group P312, is level with the crystal, and has nearly the same volume.", "The relaxed crystal is itself among the listed phases, one built by analogy with a form of LaFeTeO₆.", "Occupations of the d shells' natural orbitals, out of 1 for each spin, with U = 2.5 eV on Fe: Fe, majority 1.00 × 3, 0.99 × 2 and minority 0.26 × 2, 0.09 × 2, 0.06."]}, "run_times": {"relaxation_and_ground_state": ["The learned potential PET-OMat, first guess at the structure, which DFT may not use (18 atoms): 9 s on 4 vCPUs (Intel Xeon).", "r²SCAN+U single point, 7 runs (18 atoms): from 22 s (48 k-points, light settings) to 1.8 min (48 k-points, spin-polarised) on 4 vCPUs, summing to 5.8 min.", "r²SCAN+U single point, 7 runs (spin-polarised): from 19 s (18 atoms, 196 k-points) to 97 s (36 atoms, 48 k-points, light settings) on 16 vCPUs, summing to 5.6 min.", "r²SCAN+U relaxation (18 atoms, 48 k-points, spin-polarised, 5 steps): 56 s on 16 vCPUs (Intel Xeon).", "r²SCAN+U single point with band energies, 4 runs (36 atoms, spin-polarised): from 76 s (12 k-points, bands at 15 k-points) to 3.4 min (96 k-points, bands at 52 k-points) on 16 vCPUs, summing to 8.5 min.", "r²SCAN+U+SOC single point with band energies (36 atoms, 12 k-points, bands at 15 k-points): 13 min on 16 vCPUs (Intel Xeon).", "Together these used 7.7 vCPU-hours."]}}